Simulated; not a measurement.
{"formula": "Tl3SbO7", "space_group": "Cmcm", "property": "Mössbauer parameters", "of": {"nucleus": "121Sb"}, "method": {"name": "r²SCAN", "program": "dft", "known_error": "In our tests its isomer shifts missed 16 measured ones by 0.5 mm/s on average, and its quadrupole couplings missed 83 measured ones of various elements, three of them Sb's, by 10% in the median."}, "notes": ["The parameters are for atoms at rest. Velocities are for the γ ray of 37.13 keV. The coupling is eQVzz, for the ground level's tabulated quadrupole moment Q of −543 mb (Stone, IAEA, INDC(NDS)-0833, 2021).", "The isomer shift is against InSb, from the density at the nucleus by a straight line that is fitted to the measured shifts of 16 sites. In our tests that line put InSb itself at +0.47 mm/s, and not at zero. How well it ranks similar crystals hasn't been tested.", "Spin–orbit coupling is left out, which can move the gradients at and beside Tl and Sb. In our tests it moved some heavy elements' by next to nothing, and Bi's in Bi₂Se₃ by over half."], "caution": "The crystal's structure or ground state is in some doubt; see the notes after the results.", "structure": {"cell": {"a": 7.396, "b": 10.563, "c": 7.477}, "sites": [["Tl", "4a", 0, 0, 0], ["Tl", "8g", 0.2393, 0.2635, 0.25], ["Sb", "4b", 0, 0.5, 0], ["O", "4c", 0, 0.1398, 0.25], ["O", "4c", 0, 0.4477, 0.25], ["O", "4c", 0, 0.874, 0.25], ["O", "16h", 0.1965, 0.3737, 0.523]], "relaxed_in": "r²SCAN", "starting_structure": "a calculated one from the Alexandria database"}, "values": {"sites": {"Sb": {"isomer_shift_mm_per_s": 8.26, "quadrupole_coupling_mm_per_s": -2.72, "Vzz_1e21_V_per_m2": 6.2, "asymmetry": 0.39, "Vzz_axis": "at 27° to its shortest bond (to O)"}}}, "ground_state": {"method": "r²SCAN", "program": "dft", "energy_above_hull_meV_per_atom": 5, "magnetic_order": "none"}, "notes_on_the_results": {"notes": ["By Löwdin's projections, Sb's valence shell holds 0.96 s and 1.76 p electrons, of which the p orbital along the axis of Vzz holds 0.58 electrons, and the two across it 0.59 each on average. These counts move charge from anions to cations, so they compare only between sites with like neighbours, and to about 0.03 electron. In our tests an imbalance of under 0.2 electron followed the gradient poorly. In a few test crystals an s electron was worth about −19 mm/s of shift, and a p electron +1.", "The remaining notes are on the crystal's structure and ground state.", "The ground state's bands, in r²SCAN, touch or overlap only slightly, and that functional can close a real gap."]}, "run_times": {"this_property": ["r²SCAN single point with electric field gradients, 2 runs (22 atoms): 15 s (300 k-points) and 45 s (700 k-points) on 16 vCPUs (Intel Xeon).", "r²SCAN single point (22 atoms, 300 k-points): 21 s on 16 vCPUs (Intel Xeon).", "Together these used 22 vCPU-minutes."]}}